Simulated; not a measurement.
{"formula": "Na2CdIrCl8", "space_group": "P2/m", "property": "Bader charges", "method": {"name": "r²SCAN+rVV10, with Bader's analysis of the density", "program": "our DFT code", "known_error": "In our tests on over 100 crystals, our DFT code's and VASP's mean charges of an element differed by 0.01 e in the median, and by about 0.3 e at most, in perchlorates, where our DFT code's match a calculation with all the electrons."}, "notes": ["Sites are numbered by element in the order of the structure's list, and are given only where an element's atoms differ by 0.05 e or more.", "A Bader charge is not an oxidation state: in a salt it's usually smaller, and in an alloy it also counts how the atoms share the space.", "Our own script averages the atoms' charges, and gives any maximum of the density on a bond between two like atoms of a non-metal or metalloid to those atoms.", "The values leave out spin–orbit coupling.", "The remaining notes are on the crystal's structure and ground state.", "Without a U, the gap in r²SCAN+rVV10 of a compound with moments on an open d shell can be several times too narrow.", "The magnetic orders were compared without spin–orbit coupling, which is strong on Ir, and can change which is lowest.", "r²SCAN+rVV10 can choose the wrong magnetic order, or give one to a crystal that really has none."], "structure": {"cell": {"a": 5.864, "b": 7.9, "c": 6.194, "beta": 92.51}, "sites": [["Na", "2i", 0, 0.2512, 0], ["Cd", "1g", 0.5, 0, 0.5], ["Ir", "1h", 0.5, 0.5, 0.5], ["Cl", "2m", 0.2445, 0, 0.1757], ["Cl", "2n", 0.2793, 0.5, 0.1819], ["Cl", "4o", 0.2724, 0.2869, 0.6391]], "relaxed_in": "r²SCAN+rVV10", "starting_structure": "a calculated one from the Alexandria database"}, "values": {"mean_charges_e": {"Na": 0.88, "Cd": 1.21, "Ir": 1.28, "Cl": -0.53}, "charges_of_unlike_sites_e": {"Cl1": -0.7, "Cl2": -0.47, "Cl3": -0.47}, "mean_basin_volumes_Å3": {"Na": 9.0, "Cd": 17.4, "Ir": 14.1, "Cl": 29.6}}, "ground_state": {"method": "r²SCAN+rVV10", "program": "our DFT code", "energy_above_hull_meV_per_atom": 56, "magnetic_order": "antiferromagnetic"}, "run_times": {"this_property": ["Our DFT code, r²SCAN+rVV10 single point with Bader charges (24 atoms, 168 k-points, spin-polarised): 2.1 min on 16 vCPUs (Intel Xeon)."]}}